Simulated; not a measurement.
{"formula": "CoPO3F·3H2O", "space_group": "P-1", "property": "orbital make-up of the electronic states", "method": {"name": "r²SCAN+U+rVV10 (U = 2.3 eV on Co), with Löwdin's projections of the states", "program": "our DFT code", "known_error": "In our tests on eleven compounds of Cr to Ni, VASP's U, which acts on other orbitals than our DFT code's, gave the d states 1 to 9 points more of the valence edge, in one made the lowest empty state another band's, and moved the d states' centre up by up to 0.4 eV and the anion's p down by up to 0.6 in the five where those were compared, while another choice of orbitals often changes a share by 10 to 60% of itself."}, "notes": ["Our DFT code projects the states on free atoms' orbitals, made orthogonal by Löwdin's method, and our own script averages over energy, so counts and shares are approximate.", "A shell's centre is the mean energy of the middle 80% of its filled states, over all its element's atoms, and its marks are the means around their 10% and 90% points. Its count includes its share of the bonds, so a formally empty shell has one too.", "What a shell has below the lowest energy that is counted, as in the 2s bands of N, O and F, is left out, so its count can be short.", "Energies are from the valence-band top, and states are counted down to −12 eV. A shell may have gaps between its marks, so its centre is a mean and needn't be a level. Weight in a distant band can pull a mark far out, and the centre too.", "The U lowers the filled states of the shell that it acts on and raises the empty ones, so these figures depend on its size.", "The shares of the highest filled and the lowest empty state are means over any states that are degenerate with them. Those within 0.3 eV can differ, since a flatter band nearby can outweigh that state.", "The rest of the states lies in shells that aren't named, such as most elements' outer s, or in no orbital, as between the atoms. Most metals' empty p shells aren't projected on, so their neighbours' counts and shares take in part of that weight.", "The remaining notes are on the crystal's structure and ground state.", "In our tests on oxides, the gap in r²SCAN with a U missed measured ones by 0.5 eV on average, and was about as often too wide as too narrow.", "r²SCAN+U+rVV10 can choose the wrong magnetic order, or give one to a crystal that really has none."], "caution": "The crystal's structure or ground state is in some doubt; see the notes after the results.", "structure": {"cell": {"a": 4.742, "b": 5.565, "c": 10.159, "alpha": 96.27, "beta": 99.59, "gamma": 92.11}, "sites": [["Co", "1a", 0, 0, 0], ["Co", "1f", 0.5, 0, 0.5], ["H", "2i", 0.0082, 0.7567, 0.3978], ["H", "2i", 0.0299, 0.1952, 0.3833], ["H", "2i", 0.1425, 0.5378, 0.9018], ["H", "2i", 0.2335, 0.5535, 0.4208], ["H", "2i", 0.2548, 0.1773, 0.2864], ["H", "2i", 0.3623, 0.746, 0.8882], ["P", "2i", 0.4332, 0.173, 0.8068], ["O", "2i", 0.1606, 0.7109, 0.8909], ["O", "2i", 0.1922, 0.7195, 0.4517], ["O", "2i", 0.2212, 0.2335, 0.8992], ["O", "2i", 0.2313, 0.2292, 0.3802], ["O", "2i", 0.2959, 0.121, 0.6592], ["O", "2i", 0.3631, 0.02, 0.1511], ["F", "2i", 0.3756, 0.5859, 0.1836]], "relaxed_in": "r²SCAN+U+rVV10 (U = 2.3 eV on Co)", "starting_structure": "a calculated one from the Materials Project"}, "values": {"filled_shells": {"Co 3d": {"electrons_per_atom": 7.2, "centre_eV": -2.24, "lower_mark_eV": -5.4, "upper_mark_eV": -0.3}, "H 1s": {"electrons_per_atom": 0.4, "centre_eV": -7.88, "lower_mark_eV": -8.9, "upper_mark_eV": -5.1}, "P 3p": {"electrons_per_atom": 1.0, "centre_eV": -6.0, "lower_mark_eV": -8.1, "upper_mark_eV": -3.0}, "O 2p": {"electrons_per_atom": 5.1, "centre_eV": -4.28, "lower_mark_eV": -8.1, "upper_mark_eV": -1.7}, "F 2p": {"electrons_per_atom": 5.5, "centre_eV": -6.03, "lower_mark_eV": -9.1, "upper_mark_eV": -3.7}}, "shares_within_0.3_eV_of_the_valence_band_top_percent": {"Co 3d": 84, "O 2p": 14, "the rest": 1}, "shares_within_0.3_eV_of_the_conduction_band_bottom_percent": {"Co 3d": 95, "O 2p": 3, "the rest": 1}, "shares_of_the_highest_filled_state_percent": {"Co 3d": 79, "O 2p": 19, "the rest": 1}, "shares_of_the_lowest_empty_state_percent": {"Co 3d": 96, "O 2p": 2, "the rest": 1}}, "ground_state": {"method": "r²SCAN+U+rVV10", "program": "our DFT code", "energy_above_hull_meV_per_atom": 3, "magnetic_order": "ferrimagnetic"}, "notes_on_the_results": {"notes": ["The remaining notes are on the crystal's structure and ground state.", "Its opposed Co moments are equal, as in an antiferromagnet, and it counts as ferrimagnetic only because no symmetry relates their sites.", "The electrons with a U may settle in several states, and this is the lowest that a search found in this cell."]}, "run_times": {"this_property": ["Our DFT code, r²SCAN+U+rVV10 single point with density of states (30 atoms, 90 k-points, 720-point k-mesh for the density of states, spin-polarised): 2.4 min on 16 vCPUs (AMD EPYC)."]}}